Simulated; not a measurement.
{"formula": "K2Mo2O5(SeO3)2", "space_group": "Pnma", "property": "electric field gradients and quadrupole couplings", "method": {"name": "r²SCAN", "program": "dft", "known_error": "In our tests on 74 crystals, 83 quadrupole couplings of various elements lay typically 10% from the measured ones, and within 25% four times in five, though small ones can be far off."}, "notes": ["The gradients are for atoms at rest. Vzz is the tensor's principal value of largest size. A coupling is the size of eQVzz/h, for the isotope's tabulated quadrupole moment Q (Stone, IAEA, INDC(NDS)-0833, 2021). A site's number counts its element's sites in the structure's order.", "The remaining notes are on the crystal's structure and ground state.", "In a wide-gap oxide of Ti, V, Nb, Ta, Mo or W, the gap in r²SCAN is typically 0 to 15% below the measured edge of absorption, by our tests."], "caution": "Some of these results are doubtful; see the notes after them.", "values": {"sites": {"K1": {"Vzz_1e21_V_per_m2": 1.63, "asymmetry": 0.89, "Vzz_axis": "at 81° to its shortest bond (to O)", "isotope": "39K", "quadrupole_coupling_size_MHz": 2.37, "highest_NQR_line_MHz": 1.33}, "K2": {"Vzz_1e21_V_per_m2": 2.32, "asymmetry": 0.67, "Vzz_axis": "at 77° to its shortest bond (to O)", "isotope": "39K", "quadrupole_coupling_size_MHz": 3.38, "highest_NQR_line_MHz": 1.81}, "Mo": {"Vzz_1e21_V_per_m2": -5.2, "asymmetry": 0.75, "isotope": "95Mo", "quadrupole_coupling_size_MHz": 2.76, "highest_NQR_line_MHz": 0.763}, "Se": {"Vzz_1e21_V_per_m2": -35.8, "asymmetry": 0.21}, "O1": {"Vzz_1e21_V_per_m2": 6.14, "asymmetry": 0.17, "isotope": "17O", "quadrupole_coupling_size_MHz": 3.8, "highest_NQR_line_MHz": 1.13}, "O2": {"Vzz_1e21_V_per_m2": 13.7, "asymmetry": 0.14, "isotope": "17O", "quadrupole_coupling_size_MHz": 8.47, "highest_NQR_line_MHz": 2.53}, "O3": {"Vzz_1e21_V_per_m2": 4.1, "asymmetry": 0.38, "isotope": "17O", "quadrupole_coupling_size_MHz": 2.54, "highest_NQR_line_MHz": 0.742}, "O4": {"Vzz_1e21_V_per_m2": 3.45, "asymmetry": 0.29, "isotope": "17O", "quadrupole_coupling_size_MHz": 2.14, "highest_NQR_line_MHz": 0.631}, "O5": {"Vzz_1e21_V_per_m2": 14.6, "asymmetry": 0.06, "isotope": "17O", "quadrupole_coupling_size_MHz": 9.05, "highest_NQR_line_MHz": 2.71}, "O6": {"Vzz_1e21_V_per_m2": 14.3, "asymmetry": 0.12, "isotope": "17O", "quadrupole_coupling_size_MHz": 8.84, "highest_NQR_line_MHz": 2.64}}}, "structure": {"cell": {"a": 10.296, "b": 14.74, "c": 6.737}, "sites": [["K", "4a", 0, 0, 0], ["K", "4c", 0.028, 0.25, 0.0283], ["Mo", "8d", 0.1658, 0.1264, 0.4804], ["Se", "8d", 0.1607, 0.6145, 0.5094], ["O", "4c", 0.1228, 0.25, 0.4276], ["O", "8d", 0.0333, 0.6048, 0.6654], ["O", "8d", 0.0888, 0.1157, 0.7062], ["O", "8d", 0.1756, 0.6433, 0.0455], ["O", "8d", 0.1833, 0.5053, 0.4195], ["O", "8d", 0.2084, 0.127, 0.1595]], "relaxed_in": "r²SCAN", "starting_structure": "a calculated one from the Materials Project"}, "ground_state": {"method": "r²SCAN", "program": "dft", "energy_above_hull_meV_per_atom": 0, "magnetic_order": "none"}, "notes_on_the_results": {"notes": ["Where the asymmetry is near 1, Vzz's sign and axis say little."]}, "run_times": {"this_property": ["r²SCAN single point with electric field gradients (68 atoms, 54 k-points): 50 s on 16 vCPUs (Intel Xeon)."]}}